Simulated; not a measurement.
{"formula": "KGdZnTe3", "space_group": "Cmcm", "property": "effective masses", "method": {"name": "r²SCAN+rVV10 without spin–orbit coupling or phonons, as the bare bands' conductivity masses, averaged over each edge's carriers at 300 K", "program": "The DFT code and BoltzTraP2 26.3.1", "known_error": "We have no test on magnets, whose masses depend strongly on the functional."}, "notes": ["A carrier's mass is the harmonic mean over directions.", "The distance to the next band is the least at one k-point, among the states within 0.1 eV of the edge.", "Spin–orbit coupling on its heavy atoms can change the masses markedly.", "The moments are held in their order, which a real crystal may have lost at 300 K. Another order, even of nearly the same energy, can halve or double a heavy mass.", "The remaining notes are on the crystal's structure and ground state.", "The gap in r²SCAN+rVV10 is typically 20 to 30% too narrow, by our tests.", "With spin–orbit coupling a gap in r²SCAN+rVV10 is usually too narrow, so it needn't be nearer the real one than the gap without.", "r²SCAN+rVV10 can choose the wrong magnetic order, or give one to a crystal that really has none."], "caution": "The crystal's structure or ground state is in some doubt; see the notes after the results.", "values": {"electron_mass_mₑ": 2.2, "electron_masses_by_direction_mₑ": {"along a": 1.3, "along c": 3.0, "along b": 4.5}, "electron_density_of_states_mass_mₑ": 1.7, "effective_density_of_conduction_states_at_300_K_per_cm3": 5.8e+19, "distance_to_the_next_conduction_band_of_its_spin_eV": 0.02, "hole_mass_mₑ": 0.51, "hole_masses_by_direction_mₑ": {"along a": 0.2, "along b": 1.8, "along c": 2.4}, "hole_density_of_states_mass_mₑ": 0.88, "effective_density_of_valence_states_at_300_K_per_cm3": 2.1e+19, "distance_to_the_next_valence_band_of_its_spin_eV": 0.02}, "structure": {"cell": {"a": 4.381, "b": 15.376, "c": 11.669}, "sites": [["K", "4c", 0, 0.2493, 0.25], ["Gd", "4a", 0, 0, 0], ["Zn", "4c", 0, 0.5367, 0.25], ["Te", "4c", 0, 0.9296, 0.25], ["Te", "8f", 0, 0.3663, 0.564]], "relaxed_in": "r²SCAN+rVV10", "starting_structure": "a calculated one, made by putting other elements into a structure from the Materials Project or the Crystallography Open Database and relaxing it with the learned potential PET-OMat"}, "ground_state": {"method": "r²SCAN+rVV10", "program": "dft", "energy_above_hull_meV_per_atom": 15, "magnetic_order": "antiferromagnetic"}, "notes_on_the_results": {"notes": ["The magnetic cell is twice as large as the crystal's primitive cell. That folds the bands, so the next band can be the same one, brought from another wavevector.", "The remaining notes are on the crystal's structure and ground state.", "The ground state's band edges weren't searched for again with spin–orbit coupling, so its gap with that may be too wide."]}, "run_times": {"this_property": ["r²SCAN+rVV10 single point with band energies, 6 runs (24 atoms, 72 k-points, spin-polarised): from 51 s (bands at 26 k-points) to 8.3 min (bands at 320 k-points) on 16 vCPUs, summing to 21 min.", "BoltzTraP2, band interpolation and Boltzmann transport (24 atoms, 42 bands, 686 irreducible k-points): 21 s on 4 vCPUs (AMD EPYC).", "Together these used 5.7 vCPU-hours."]}}